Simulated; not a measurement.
{"formula": "Lu2O3", "space_group": "Ia-3", "property": "the thermal expansion, the Grüneisen parameter, and the volume and bulk modulus when warm", "method": {"name": "quasi-harmonic phonons, starting from the crystal as relaxed in r²SCAN", "program": "The DFT code; the learned potential PET-MAD; the learned potential PET-OMat", "settings": {"functional": "PBEsol", "axes": false}, "run_in": "PBEsol", "by_quantity": ["bulk modulus: PBEsol, Reuss's bound at 300 K, on the crystal relaxed again in that", "Grüneisen parameter, linear thermal expansion: PBEsol, quasi-harmonic to first order, at 300 K, on the crystal relaxed again in that", "heat capacity: PBEsol, quasi-harmonic to first order, at constant pressure, with the electrons' part, if any, at 300 K, on the crystal relaxed again in that", "mean linear thermal expansion: PBEsol, quasi-harmonic to first order, on the crystal relaxed again in that"], "in_general": "Phonons at a few wavevectors are calculated with the crystal pulled and pushed, after relaxing it in the chosen functional. Grüneisen's relation gives the expansion, at the volume of 0 K. Further anharmonicity and magnetic disorder are left out. For 50 simple crystals at 300 K, PBEsol and r²SCAN were typically 5–10% off measurement, and one time in ten a quarter off (Adachi, 2009; Corruccini and Gniewek, 1961; others). The DFT code gives the forces and stresses. Our own scripts take the compliance and the phonons by finite differences, and sum over the modes. Learned potentials, on structures that they relaxed, usually guide the choice of wavevectors and swelling.", "caveats": ["Learned potentials only chose its wavevectors and screened its stability.", "This first-order formula was chosen here over the full quasi-harmonic one because it matched measured expansions better, and this crystal may have been among those compared."]}, "caution": "Some of these results are doubtful; see the notes after them.", "values": {"mean_linear_thermal_expansion_at_300_K_by_PBEsol_in_10⁻⁶/K": 6.5, "mean_linear_thermal_expansion_from_300_to_1000_K_by_PBEsol_in_10⁻⁶/K": 7.7, "mean_Grüneisen_parameter_at_300_K_by_PBEsol": 1.25, "thermal_pressure_coefficient_at_300_K_by_PBEsol_in_MPa/K": 3.06, "Reuss_bulk_modulus_at_300_K_by_PBEsol_in_GPa": "155.3 (and 160.6 at 0 K without vibrations)", "heat_capacity_at_constant_pressure_at_300_K_by_PBEsol_in_J/(K·mol_of_atoms)": 20.5, "volume_at_300_K_with_vibrations_by_PBEsol_in_Å³_per_atom": "13.84 (and 13.72 without them)", "mean_linear_thermal_expansion_at_300_K_in_the_full_quasi-harmonic_approximation_by_PBEsol_in_10⁻⁶/K": 6.7, "share_of_the_positive_part_of_the_expansion_at_300_K_that_modes_with_a_negative_Grüneisen_parameter_cancel_by_PBEsol_in_%": 1}, "structure": {"cell": {"a": 10.358}, "sites": [["Lu", "8a", 0, 0, 0], ["Lu", "24d", 0.2831, 0, 0.25], ["O", "48e", 0.0975, 0.1417, 0.6299]], "relaxed_in": "r²SCAN", "starting_structure": "a published one from the Crystallography Open Database, whose coordinates are uncertain"}, "notes_on_the_results": {"notes": ["Thermal expansion, quasi-harmonic to first order, in the DFT code with PBEsol, after relaxing the crystal again in that method, to 13.72 Å³ per atom. The phonons are frozen waves at one special wavevector, in a supercell of 80 atoms, with the crystal pulled and pushed by up to 0.8%. The wavevectors were chosen by the learned potentials PET-MAD and PET-OMat, which give 7.1 and 7.4 × 10⁻⁶/K for the mean coefficient, on structures that the potentials relaxed and DFT didn't. In our tests on smaller cells such a set typically missed a denser one's mean coefficient by 1%, and one time in ten by 4%.", "At 300 K the mean linear coefficient is 6.5 × 10⁻⁶/K. The mean coefficient is 2.3 at 100 K, 5.1 at 200 K, 7.2 at 400 K, 7.5 at 500 K, 7.9 at 700 K, 8.1 at 1000 K and 8.1 at 1300 K, and averages 7.7 from 300 to 1000 K. The modes and the stiffness are kept as at 0 K, so a real crystal's coefficient usually rises further when hot.", "At 300 K the coefficient is the mean Grüneisen parameter, 1.25, times the heat capacity, 2.45 J/(K cm³), over three times the bulk modulus, 157.2 GPa by Reuss's bound, all at the volume that zero-point motion gives at 0 K. The first two multiply to the thermal pressure coefficient, by which the pressure rises at fixed volume: 3.06 MPa/K. The full quasi-harmonic approximation, which lets the crystal soften as it swells and here, as a simplification, takes each frequency as a straight line in the strain, gives 6.7 × 10⁻⁶/K, and in insulators tends to overshoot.", "The lowest third of the modes, at 117 cm⁻¹ on average and with 96% of their kinetic energy on Lu, have a Grüneisen parameter of 0.80, and add 1.6 × 10⁻⁶/K to the mean coefficient. For the middle third (307 cm⁻¹ on average, 77% on O, which may mix unlike modes) those are 1.64 and 2.9, and for the highest (494 cm⁻¹, 98% on O) 1.44 and 2.0. In our test, a finer set of wavevectors typically moved such a parameter by under 0.1, but by up to 0.4, and a frequency by up to 6%. Modes with a negative Grüneisen parameter cancel 1% of what the rest adds.", "Zero-point motion changes the static crystal's volume by +0.60%, and warming to 300 K by a further +0.32%, which makes 13.84 Å³ per atom. That takes the bulk modulus from the static crystal's 160.6 GPa to 155.3. The heat capacity at 300 K is 20.3 J/(K·mol of atoms) at constant volume, and 20.5 at constant pressure.", "The calculated modes' frequencies follow, in cm⁻¹ at the volume of 0 K, with each one's Grüneisen parameter under an even pressure in brackets. At H: 3 × 75 (−0.07), 2 × 75 (0.17), 3 × 82 (−0.48), 83 (0.86), 88 (0.93), 2 × 90 (0.87), 3 × 90 (0.74), 2 × 102 (0.77), 3 × 103 (0.61), 3 × 123 (1.47), 126 (1.04), 3 × 134 (1.28), 3 × 143 (1.25), 3 × 147 (1.06), 149 (0.91), 3 × 165 (1.25), 3 × 170 (1.13), 2 × 183 (1.23), 2 × 186 (1.33), 197 (1.63), 3 × 202 (1.63), 274 (1.32), 2 × 279 (1.70), 3 × 291 (1.69), 3 × 303 (2.00), 3 × 319 (1.55), 2 × 326 (1.84), 3 × 337 (1.52), 2 × 342 (1.73), 3 × 349 (1.86), 3 × 372 (1.86), 376 (1.40), 3 × 379 (1.57), 2 × 381 (1.39), 392 (2.01), 3 × 404 (1.71), 3 × 405 (1.12), 3 × 416 (1.66), 3 × 425 (0.94), 430 (1.30), 434 (1.62), 2 × 467 (1.85), 3 × 483 (1.72), 3 × 493 (1.76), 2 × 498 (1.77), 3 × 512 (1.00), 3 × 566 (1.37), 568 (1.40), 3 × 570 (1.31), 3 × 578 (1.34), 3 × 607 (1.38).", "In DFT the crystal is stable at the wavevectors that were calculated, near the volume that zero-point motion gives it, and hasn't been tested elsewhere. It is stable throughout the zone in the learned potentials PET-MAD and PET-OMat, on structures that the potentials relaxed and DFT didn't. Left out are defects, melting and other changes of phase, and any anharmonicity beyond the modes' shift with strain."], "on_the_method": {"caveats": ["The wavevectors were chosen by the learned potentials PET-MAD and PET-OMat, which give 7.1 and 7.4 × 10⁻⁶/K for the mean coefficient, on structures that the potentials relaxed and DFT didn't. In our tests on smaller cells such a set typically missed a denser one's mean coefficient by 1%, and one time in ten by 4%.", "For the middle third (307 cm⁻¹ on average, 77% on O, which may mix unlike modes) those are 1.64 and 2.9, and for the highest (494 cm⁻¹, 98% on O) 1.44 and 2.0. In our test, a finer set of wavevectors typically moved such a parameter by under 0.1, but by up to 0.4, and a frequency by up to 6%."]}}, "run_times": {"this_calculation": ["PBEsol single point, 16 runs (40 atoms): from 12 s (3×3×3 k-mesh) to 29 s (5×5×5 k-mesh) on 4 vCPUs (AMD EPYC), summing to 5.0 min.", "PBEsol single point, 12 runs (80 atoms, 12 k-points): 27 to 59 s each on 16 vCPUs, summing to 8.1 min.", "PBEsol relaxation (40 atoms, 3×3×3 k-mesh, 6 steps): 10 s on 16 vCPUs (AMD EPYC).", "The learned potential PET-MAD, relaxation, and quasi-harmonic phonons in supercells (40-atom unit cell): 3.1 min on 16 vCPUs (AMD EPYC).", "The learned potential PET-OMat, relaxation, and quasi-harmonic phonons in supercells (40-atom unit cell): 2.2 min on 16 vCPUs (AMD EPYC).", "Together these used 4.0 vCPU-hours."]}}